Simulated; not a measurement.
{"material": "amorphous Co₇₉Hf₁₆Ta₅", "nominal_atomic_percent": {"Co": 79.0, "Hf": 16.0, "Ta": 5.0}, "how_its_cells_were_made": "The learned potential PET-OMat-S 1.0 cooled 4 melts of about 100 atoms (starting temperature 1900 to 2100 K) at 15 to 16 K/ps, with its pressure corrected to DFT's, to 45% of their starting temperature, and then to 300 K in a few ps. VASP, in r²SCAN at one k-point, with collinear spin from a ferromagnetic start, then relaxed each glass's atoms and volume at 0 K. So fast a quench leaves more disorder than a real glass has, and the composition may really crystallise or unmix.", "cell": "Number 4 of 4. One cell's values scatter about the glass's.", "atoms_in_the_cell": {"Co": 79, "Hf": 16, "Ta": 5}, "structure": {"method": "A learned potential's quench, relaxed in r²SCAN by VASP.", "cubic_cell_side_angstrom": 10.841, "positions_angstrom": {"Co": [[6.24, 4.66, 5.08], [1.43, 9.31, 8.29], [2.55, 3.98, 7.13], [3.86, 8.59, 9.09], [7.52, 0.67, 6.93], [10.46, 7.68, 8.25], [7.42, 10.17, 0.55], [7.44, 7.73, 2.64], [6.9, 0.5, 4.57], [10.62, 10.42, 3.02], [8.99, 1.49, 3.22], [8.59, 4.07, 4.09], [6.84, 6.4, 6.51], [9.44, 6.66, 10.17], [4.19, 3.59, 5.15], [2.01, 4.74, 4.69], [3.16, 7.54, 5.09], [9.53, 2.42, 10.03], [3.03, 1.99, 9.11], [10.84, 9.12, 10.31], [0.72, 2.98, 8.7], [10.73, 3.18, 3.71], [4.06, 4.63, 1.27], [2.76, 6.69, 1.36], [8.74, 2.03, 5.43], [2.08, 2.36, 5.0], [4.09, 5.7, 6.01], [0.13, 4.68, 10.57], [1.01, 2.29, 0.09], [10.46, 5.62, 4.1], [3.54, 8.23, 2.83], [6.63, 2.74, 3.86], [6.83, 0.92, 2.22], [8.15, 9.96, 2.87], [3.72, 5.61, 3.39], [5.64, 1.45, 8.42], [4.93, 8.03, 6.7], [5.22, 10.78, 6.37], [4.27, 6.5, 10.31], [0.09, 1.06, 4.95], [3.48, 10.53, 2.13], [4.94, 2.79, 10.16], [5.73, 9.42, 2.46], [8.64, 4.4, 10.71], [9.55, 4.25, 8.55], [3.19, 2.17, 0.89], [5.15, 6.78, 1.71], [3.27, 3.23, 3.02], [6.15, 2.33, 6.12], [9.44, 7.87, 5.98], [9.54, 1.95, 7.66], [6.47, 5.04, 2.75], [4.62, 9.48, 4.56], [8.02, 7.71, 8.06], [8.68, 9.12, 9.74], [1.24, 9.02, 1.74], [8.11, 6.31, 4.51], [3.8, 10.76, 8.34], [0.68, 5.47, 8.33], [0.12, 0.66, 9.3], [3.06, 9.4, 6.59], [3.87, 1.91, 6.77], [9.18, 10.43, 4.97], [1.57, 7.03, 3.43], [5.36, 2.74, 1.8], [9.37, 5.85, 6.88], [10.06, 3.08, 1.49], [7.46, 2.98, 8.71], [8.1, 0.59, 9.3], [0.2, 6.88, 1.36], [7.81, 3.2, 1.87], [3.96, 8.66, 0.58], [7.63, 5.53, 8.72], [7.94, 4.0, 6.56], [0.49, 9.38, 5.93], [9.29, 8.47, 1.19], [3.16, 6.54, 7.93], [5.62, 6.78, 8.54], [7.19, 1.98, 0.05]], "Hf": [[9.77, 0.42, 0.81], [1.5, 0.88, 7.11], [6.31, 9.61, 8.43], [5.12, 0.28, 0.12], [9.61, 10.08, 7.56], [1.64, 7.3, 10.01], [1.36, 4.61, 2.07], [2.71, 4.43, 9.88], [7.23, 8.93, 5.44], [6.23, 4.73, 0.02], [0.04, 3.71, 6.22], [4.35, 1.17, 4.04], [1.06, 6.79, 6.19], [6.86, 7.68, 10.84], [2.14, 10.58, 10.56], [5.2, 4.22, 7.81]], "Ta": [[1.98, 9.85, 4.18], [8.89, 5.75, 1.95], [10.07, 8.12, 3.63], [5.53, 7.04, 4.21], [1.42, 1.44, 2.56]]}}, "density": {"method": "The volume that VASP's r²SCAN gave after the learned potential's quench.", "known_error": "Against 31 measured amorphous metals it was 3% high on average, and its root-mean-square error in a change was 9%.", "g_per_cm3": 11.0}}